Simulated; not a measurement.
{"formula": "Zr2AuGa", "space_group": "P4/mmm", "property": "plasma frequency and Fermi velocity", "method": {"name": "r²SCAN", "program": "The DFT code and BoltzTraP2 26.3.1", "known_error": "In our tests on 28 metals, its plasma frequencies missed the measured ones by 13% in the median and were mostly too high, most of all in the magnets Fe and FeSn, at 1.7 and 2.6 times the measured."}, "notes": ["BoltzTraP2 interpolated the bands from 612 irreducible k-points. The sums over the Fermi surface are at 300 K, without spin–orbit coupling. The plasma frequency is Drude's, unscreened. All electrons are taken to have one mean free path λ, which isn't calculated. Correlations that make electrons heavier are left out.", "These are the figures of the magnetic order that is given, and can change much with that order."], "caution": "The crystal's structure or ground state is in some doubt; see the notes after the results.", "structure": {"cell": {"a": 4.322, "c": 4.092}, "sites": [["Zr", "2e", 0, 0.5, 0.5], ["Au", "1a", 0, 0, 0], ["Ga", "1c", 0.5, 0.5, 0]], "relaxed_in": "r²SCAN", "starting_structure": "a calculated one from the Alexandria database"}, "values": {"plasma_frequency_eV": 5.0, "rms_fermi_velocity_1e5_m_per_s": 4.46, "resistivity_times_mean_free_path_1e-16_ohm_m2": 9.51, "lowest_plasma_frequency_eV": 3.8, "highest_plasma_frequency_eV": 5.5, "resistivity_times_mean_free_path_along_best_axis_1e-16_ohm_m2": 7.77, "resistivity_times_mean_free_path_along_worst_axis_1e-16_ohm_m2": 17.2, "spin_polarisation_of_current_percent": -10}, "ground_state": {"method": "r²SCAN", "program": "dft", "energy_above_hull_meV_per_atom": 122, "magnetic_order": "ferromagnetic", "kind_of_order_is_decided_in_this_method": false}, "notes_on_the_results": {"notes": ["The plasma frequency is 5.50 eV in the ab plane and 3.80 along c, with a root mean square of 5.00.", "The resistivity times λ is 7.77 × 10⁻¹⁶ Ω m² in the ab plane and 17.2 along c, with a harmonic mean of 9.51.", "The mean plasma frequency is 3.35 eV for the majority spin and 3.71 eV for the minority spin, which add in squares. In these sums the two spins have 0.44 and 0.48 states per eV and atom, with root-mean-square velocities of 4.31 and 4.58 × 10⁵ m/s. With one relaxation time, the current's spin polarisation is 10%, in favour of the minority spin.", "The remaining notes are on the crystal's structure and ground state.", "The magnetic order is undecided, since the lowest states are too close to rank with confidence. DFT often gives a metal weak moments that the real one lacks, so this one's may not be real.", "The moments vanish in a run with spin–orbit coupling, so the magnetic order that is given may exist only without it."]}, "run_times": {"this_property": ["r²SCAN single point with band energies, 5 runs (4 atoms, 2,704 k-points, spin-polarised): from 14 s (bands at 250 k-points) to 28 s (bands at 320 k-points) on 16 vCPUs (Intel Xeon), summing to 99 s.", "BoltzTraP2, band interpolation and Boltzmann transport, 3 runs (4 atoms, 10 bands): from 10 s (105 irreducible k-points) to 10 s (612 irreducible k-points) on 4 vCPUs (Intel Xeon), summing to 30 s.", "Together these used 28 vCPU-minutes."]}}